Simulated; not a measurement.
{"material": "amorphous Ba₀.₆Zr₀.₄O₁.₄ on GaN", "family": "amorphous insulators on GaN and silicon carbide", "design": {"channel": "GaN", "host": "Ba", "guest": "Zr", "share": 0.4, "nitrogen": 0}, "what": "one periodic stack of amorphous Ba₀.₆Zr₀.₄O₁.₄ and GaN(0001), with two interfaces", "formula": "Ba24Ga120Zr16H18N120O65", "method": "Quenched from the melt with the learned potential PET-MAD, and partly relaxed in r²SCAN with the channel's inner planes held. The barriers use this stack's line-up, HSE06 edges for the channel, and dielectric-dependent PBE0 edges for the vibrating glass. The channel is two mirrored halves, whose backs are capped with hydrogen and face each other across a gap.", "check_against_measurements": {"summary": "Barriers for holes were compared with 18 photoemission values from three groups, mostly of simple oxides on GaN. A change of insulator within one group's values was 0.63 eV off, against 1.03 eV for predicting no change, but among the metal oxides alone it was hardly better than predicting no change. Barriers for electrons failed the same check (1.6 eV off, no better than no change), and oxynitrides, the interface's own dipole and the other properties are unchecked.", "properties": {"barrier for holes": {"bar": "missed, with an error in a change of 0.63 eV, where 0.5 was allowed and predicting no change gives 1.03", "least_change_taken_as_resolved": "0.65 eV"}}, "failed": {"barrier for electrons": "an error in a change of 1.63 eV, against a bar of 0.50 and 1.60 for predicting no change"}}, "known_limit": "Against 12 measured cases on GaN and SiC, ten of this method's conduction edges were within about 0.8 eV, as often high as low. MgO's was about 3 eV too low, and that of an oxide of Al and Ti 1.5 eV too high. So a change in the barrier for electrons between insulators was no better than predicting none.", "caveats": ["By our own rule, a cell is partly crystallised if its cations' strongest Bragg peak is over half a perfect crystal's. Glassy ones have 0.15 to 0.4 of it, and some lie between.", "The hybrid's gaps of these glasses can miss those of real films by about 2 eV either way. Silica's is 9.9 eV against a measured 8.9 (Afanas'ev and Stesmans, 2000), and MgO's barriers on GaN are 2.3 eV for holes and 0.1 for electrons, against a measured 1.2 and 2.8 (Supardan and colleagues, 2019)."], "quench_ps": 13.8, "partly_crystallised": false, "strongest_bragg_peak_of_the_cations": 0.259, "barriers_ev": {"electrons": 2.298, "holes": -0.28}, "r2scan_gap_at_one_k_point_ev": 0.983, "largest_force_left_ev_angstrom": 0.106, "structure_from_learned_potential": {"lattice_angstrom": [[9.567, 5.524, 0.0], [-9.567, 5.524, 0.0], [0.0, 0.0, 49.831]], "sites_fractional": [["Ga", 0.9944, 0.4932, 0.5623], ["Ga", 0.1665, 0.8333, 0.5657], ["Ga", 0.9969, 0.9982, 0.5542], ["Ga", 0.1608, 0.3343, 0.5616], ["Ga", 0.3318, 0.6632, 0.5556], ["Ga", 0.3285, 0.1676, 0.5671], ["Ga", 0.4968, 0.4946, 0.5638], ["Ga", 0.6682, 0.8291, 0.5637], ["Ga", 0.4979, 0.9976, 0.5664], ["Ga", 0.664, 0.3298, 0.5642], ["Ga", 0.8305, 0.6618, 0.5661], ["Ga", 0.8335, 0.1627, 0.5614], ["N", 0.1637, 0.6646, 0.5507], ["N", 0.3334, 0.0016, 0.5525], ["N", 0.1649, 0.1672, 0.55], ["N", 0.3321, 0.4969, 0.5489], ["N", 0.5004, 0.8326, 0.551], ["N", 0.4956, 0.3276, 0.5512], ["N", 0.6654, 0.6619, 0.5513], ["N", 0.8284, 0.9943, 0.5481], ["N", 0.6636, 0.1617, 0.5512], ["N", 0.8299, 0.4988, 0.5504], ["N", 0.9966, 0.8289, 0.5511], ["N", 0.995, 0.3298, 0.5482], ["Ga", 0.1644, 0.6665, 0.5105], ["Ga", 0.334, 0.0011, 0.5125], ["Ga", 0.1696, 0.1688, 0.5102], ["Ga", 0.334, 0.4984, 0.5097], ["Ga", 0.5022, 0.836, 0.5107], ["Ga", 0.4995, 0.332, 0.5118], ["Ga", 0.667, 0.6657, 0.5117], ["Ga", 0.831, 0.9995, 0.5092], ["Ga", 0.6656, 0.1664, 0.5116], ["Ga", 0.8319, 0.4996, 0.5114], ["Ga", 0.9992, 0.8295, 0.5107], ["Ga", 0.9992, 0.3331, 0.51], ["N", 0.0, 0.5, 0.4981], ["N", 0.1667, 0.8333, 0.4981], ["N", 0.0, 0.0, 0.4981], ["N", 0.1667, 0.3333, 0.4981], ["N", 0.3333, 0.6667, 0.4981], ["N", 0.3333, 0.1667, 0.4981], ["N", 0.5, 0.5, 0.4981], ["N", 0.6667, 0.8333, 0.4981], ["N", 0.5, 0.0, 0.4981], ["N", 0.6667, 0.3333, 0.4981], ["N", 0.8333, 0.6667, 0.4981], ["N", 0.8333, 0.1667, 0.4981], ["Ga", 0.0, 0.5, 0.4588], ["Ga", 0.1667, 0.8333, 0.4588], ["Ga", 0.0, 0.0, 0.4588], ["Ga", 0.1667, 0.3333, 0.4588], ["Ga", 0.3333, 0.6667, 0.4588], ["Ga", 0.3333, 0.1667, 0.4588], ["Ga", 0.5, 0.5, 0.4588], ["Ga", 0.6667, 0.8333, 0.4588], ["Ga", 0.5, 0.0, 0.4588], ["Ga", 0.6667, 0.3333, 0.4588], ["Ga", 0.8333, 0.6667, 0.4588], ["Ga", 0.8333, 0.1667, 0.4588], ["N", 0.1667, 0.6667, 0.446], ["N", 0.3333, 1.0, 0.446], ["N", 0.1667, 0.1667, 0.446], ["N", 0.3333, 0.5, 0.446], ["N", 0.5, 0.8333, 0.446], ["N", 0.5, 0.3333, 0.446], ["N", 0.6667, 0.6667, 0.446], ["N", 0.8333, 1.0, 0.446], ["N", 0.6667, 0.1667, 0.446], ["N", 0.8333, 0.5, 0.446], ["N", 0.0, 0.8333, 0.446], ["N", 1.0, 0.3333, 0.446], ["Ga", 0.1667, 0.6667, 0.4067], ["Ga", 0.3333, 1.0, 0.4067], ["Ga", 0.1667, 0.1667, 0.4067], ["Ga", 0.3333, 0.5, 0.4067], ["Ga", 0.5, 0.8333, 0.4067], ["Ga", 0.5, 0.3333, 0.4067], ["Ga", 0.6667, 0.6667, 0.4067], ["Ga", 0.8333, 1.0, 0.4067], ["Ga", 0.6667, 0.1667, 0.4067], ["Ga", 0.8333, 0.5, 0.4067], ["Ga", 0.0, 0.8333, 0.4067], ["Ga", 1.0, 0.3333, 0.4067], ["N", 0.0, 0.5, 0.3938], ["N", 0.1667, 0.8333, 0.3938], ["N", 0.0, 0.0, 0.3938], ["N", 0.1667, 0.3333, 0.3938], ["N", 0.3333, 0.6667, 0.3938], ["N", 0.3333, 0.1667, 0.3938], ["N", 0.5, 0.5, 0.3938], ["N", 0.6667, 0.8333, 0.3938], ["N", 0.5, 0.0, 0.3938], ["N", 0.6667, 0.3333, 0.3938], ["N", 0.8333, 0.6667, 0.3938], ["N", 0.8333, 0.1667, 0.3938], ["Ga", 0.0, 0.5, 0.3546], ["Ga", 0.1667, 0.8333, 0.3546], ["Ga", 0.0, 0.0, 0.3546], ["Ga", 0.1667, 0.3333, 0.3546], ["Ga", 0.3333, 0.6667, 0.3546], ["Ga", 0.3333, 0.1667, 0.3546], ["Ga", 0.5, 0.5, 0.3546], ["Ga", 0.6667, 0.8333, 0.3546], ["Ga", 0.5, 0.0, 0.3546], ["Ga", 0.6667, 0.3333, 0.3546], ["Ga", 0.8333, 0.6667, 0.3546], ["Ga", 0.8333, 0.1667, 0.3546], ["N", 0.1667, 0.6667, 0.3417], ["N", 0.3333, 1.0, 0.3417], ["N", 0.1667, 0.1667, 0.3417], ["N", 0.3333, 0.5, 0.3417], ["N", 0.5, 0.8333, 0.3417], ["N", 0.5, 0.3333, 0.3417], ["N", 0.6667, 0.6667, 0.3417], ["N", 0.8333, 1.0, 0.3417], ["N", 0.6667, 0.1667, 0.3417], ["N", 0.8333, 0.5, 0.3417], ["N", 0.0, 0.8333, 0.3417], ["N", 1.0, 0.3333, 0.3417], ["H", 0.3333, 1.0, 0.3213], ["H", 0.1667, 0.1667, 0.3213], ["H", 0.3333, 0.5, 0.3213], ["H", 0.5, 0.8333, 0.3213], ["H", 0.6667, 0.6667, 0.3213], ["H", 0.6667, 0.1667, 0.3213], ["H", 0.8333, 0.5, 0.3213], ["H", 0.0, 0.8333, 0.3213], ["H", 1.0, 0.3333, 0.3213], ["Ga", 0.0047, 0.5069, 0.9998], ["Ga", 0.1675, 0.8365, 0.9994], ["Ga", 0.9954, 0.996, 0.9991], ["Ga", 0.168, 0.3353, 0.0086], ["Ga", 0.3386, 0.672, 0.998], ["Ga", 0.3359, 0.1676, 0.0083], ["Ga", 0.4873, 0.4851, 0.9973], ["Ga", 0.6673, 0.8364, 0.9991], ["Ga", 0.5043, 0.0059, 0.0011], ["Ga", 0.6771, 0.339, 0.9986], ["Ga", 0.8341, 0.6676, 0.9985], ["Ga", 0.8384, 0.1676, 0.9983], ["N", 0.1729, 0.6719, 0.012], ["N", 0.3351, 0.0009, 0.0142], ["N", 0.1655, 0.1649, 0.0129], ["N", 0.3345, 0.5038, 0.0132], ["N", 0.5015, 0.8366, 0.0128], ["N", 0.5059, 0.3328, 0.0132], ["N", 0.6592, 0.6604, 0.0101], ["N", 0.8342, 0.0005, 0.0131], ["N", 0.6741, 0.1717, 0.0121], ["N", 0.8378, 0.5043, 0.0131], ["N", 0.9991, 0.8338, 0.0129], ["N", 0.0013, 0.3368, 0.0132], ["Ga", 0.1679, 0.6674, 0.0515], ["Ga", 0.3334, 0.9973, 0.0534], ["Ga", 0.1643, 0.164, 0.0539], ["Ga", 0.3367, 0.5039, 0.0528], ["Ga", 0.5006, 0.8335, 0.0519], ["Ga", 0.504, 0.3363, 0.0528], ["Ga", 0.6664, 0.6664, 0.0506], ["Ga", 0.8328, 0.9999, 0.0519], ["Ga", 0.6681, 0.1679, 0.0516], ["Ga", 0.834, 0.5012, 0.0519], ["Ga", 0.9994, 0.8326, 0.0518], ["Ga", 0.9969, 0.3337, 0.0529], ["N", 0.0, 0.5, 0.065], ["N", 0.1667, 0.8333, 0.065], ["N", 0.0, 0.0, 0.065], ["N", 0.1667, 0.3333, 0.065], ["N", 0.3333, 0.6667, 0.065], ["N", 0.3333, 0.1667, 0.065], ["N", 0.5, 0.5, 0.065], ["N", 0.6667, 0.8333, 0.065], ["N", 0.5, 0.0, 0.065], ["N", 0.6667, 0.3333, 0.065], ["N", 0.8333, 0.6667, 0.065], ["N", 0.8333, 0.1667, 0.065], ["Ga", 0.0, 0.5, 0.1042], ["Ga", 0.1667, 0.8333, 0.1042], ["Ga", 0.0, 0.0, 0.1042], ["Ga", 0.1667, 0.3333, 0.1042], ["Ga", 0.3333, 0.6667, 0.1042], ["Ga", 0.3333, 0.1667, 0.1042], ["Ga", 0.5, 0.5, 0.1042], ["Ga", 0.6667, 0.8333, 0.1042], ["Ga", 0.5, 0.0, 0.1042], ["Ga", 0.6667, 0.3333, 0.1042], ["Ga", 0.8333, 0.6667, 0.1042], ["Ga", 0.8333, 0.1667, 0.1042], ["N", 0.1667, 0.6667, 0.1171], ["N", 0.3333, 1.0, 0.1171], ["N", 0.1667, 0.1667, 0.1171], ["N", 0.3333, 0.5, 0.1171], ["N", 0.5, 0.8333, 0.1171], ["N", 0.5, 0.3333, 0.1171], ["N", 0.6667, 0.6667, 0.1171], ["N", 0.8333, 1.0, 0.1171], ["N", 0.6667, 0.1667, 0.1171], ["N", 0.8333, 0.5, 0.1171], ["N", 0.0, 0.8333, 0.1171], ["N", 1.0, 0.3333, 0.1171], ["Ga", 0.1667, 0.6667, 0.1564], ["Ga", 0.3333, 1.0, 0.1564], ["Ga", 0.1667, 0.1667, 0.1564], ["Ga", 0.3333, 0.5, 0.1564], ["Ga", 0.5, 0.8333, 0.1564], ["Ga", 0.5, 0.3333, 0.1564], ["Ga", 0.6667, 0.6667, 0.1564], ["Ga", 0.8333, 1.0, 0.1564], ["Ga", 0.6667, 0.1667, 0.1564], ["Ga", 0.8333, 0.5, 0.1564], ["Ga", 0.0, 0.8333, 0.1564], ["Ga", 1.0, 0.3333, 0.1564], ["N", 0.0, 0.5, 0.1692], ["N", 0.1667, 0.8333, 0.1692], ["N", 0.0, 0.0, 0.1692], ["N", 0.1667, 0.3333, 0.1692], ["N", 0.3333, 0.6667, 0.1692], ["N", 0.3333, 0.1667, 0.1692], ["N", 0.5, 0.5, 0.1692], ["N", 0.6667, 0.8333, 0.1692], ["N", 0.5, 0.0, 0.1692], ["N", 0.6667, 0.3333, 0.1692], ["N", 0.8333, 0.6667, 0.1692], ["N", 0.8333, 0.1667, 0.1692], ["Ga", 0.0, 0.5, 0.2085], ["Ga", 0.1667, 0.8333, 0.2085], ["Ga", 0.0, 0.0, 0.2085], ["Ga", 0.1667, 0.3333, 0.2085], ["Ga", 0.3333, 0.6667, 0.2085], ["Ga", 0.3333, 0.1667, 0.2085], ["Ga", 0.5, 0.5, 0.2085], ["Ga", 0.6667, 0.8333, 0.2085], ["Ga", 0.5, 0.0, 0.2085], ["Ga", 0.6667, 0.3333, 0.2085], ["Ga", 0.8333, 0.6667, 0.2085], ["Ga", 0.8333, 0.1667, 0.2085], ["N", 0.1667, 0.6667, 0.2213], ["N", 0.3333, 1.0, 0.2213], ["N", 0.1667, 0.1667, 0.2213], ["N", 0.3333, 0.5, 0.2213], ["N", 0.5, 0.8333, 0.2213], ["N", 0.5, 0.3333, 0.2213], ["N", 0.6667, 0.6667, 0.2213], ["N", 0.8333, 1.0, 0.2213], ["N", 0.6667, 0.1667, 0.2213], ["N", 0.8333, 0.5, 0.2213], ["N", 0.0, 0.8333, 0.2213], ["N", 1.0, 0.3333, 0.2213], ["H", 0.3333, 1.0, 0.2418], ["H", 0.1667, 0.1667, 0.2418], ["H", 0.3333, 0.5, 0.2418], ["H", 0.5, 0.8333, 0.2418], ["H", 0.6667, 0.6667, 0.2418], ["H", 0.6667, 0.1667, 0.2418], ["H", 0.8333, 0.5, 0.2418], ["H", 0.0, 0.8333, 0.2418], ["H", 1.0, 0.3333, 0.2418], ["O", 0.7215, 0.5176, 0.9108], ["O", 0.3542, 0.7023, 0.783], ["O", 0.6442, 0.8789, 0.6547], ["O", 0.9926, 0.7054, 0.9142], ["O", 0.6678, 0.3298, 0.6012], ["O", 0.9547, 0.2359, 0.7111], ["O", 0.3677, 0.678, 0.9612], ["O", 0.2606, 0.7475, 0.6929], ["Zr", 0.7207, 0.3722, 0.8817], ["Zr", 0.9029, 0.651, 0.8226], ["O", 0.9734, 0.458, 0.6483], ["Ba", 0.0369, 0.0151, 0.818], ["Zr", 0.5786, 0.6461, 0.8448], ["O", 0.5305, 0.2286, 0.8897], ["O", 0.4675, 0.4842, 0.5996], ["Ba", 0.1555, 0.4224, 0.6839], ["Zr", 0.0593, 0.8916, 0.9365], ["O", 0.0222, 0.5712, 0.8341], ["Ba", 0.4427, 0.1916, 0.9387], ["O", 0.4307, 0.4517, 0.8374], ["O", 0.9908, 0.9977, 0.9623], ["Ba", 0.6165, 0.7689, 0.7728], ["O", 0.2845, 0.0906, 0.8348], ["O", 0.8712, 0.8644, 0.9163], ["Zr", 0.8196, 0.4803, 0.6231], ["Ba", 0.4722, 0.1699, 0.6398], ["O", 0.7841, 0.249, 0.8615], ["Ba", 0.8378, 0.2925, 0.8074], ["O", 0.4442, 0.1047, 0.6977], ["Ba", 0.1392, 0.4015, 0.94], ["Zr", 0.9755, 0.2879, 0.8785], ["O", 0.7813, 0.4928, 0.7945], ["Ba", 0.18, 0.62, 0.7475], ["O", 0.7732, 0.1836, 0.6419], ["O", 0.3366, 0.5514, 0.6424], ["Ba", 0.1579, 0.6911, 0.8805], ["O", 0.755, 0.5325, 0.8573], ["Zr", 0.7794, 0.5347, 0.7544], ["Ba", 0.6014, 0.6294, 0.9366], ["O", 0.6693, 0.8631, 0.9624], ["Ba", 0.4557, 0.2717, 0.8028], ["O", 0.8559, 0.1359, 0.5972], ["O", 0.2175, 0.9362, 0.6589], ["Ba", 0.2274, 0.5113, 0.8203], ["O", 0.9676, 0.6817, 0.7435], ["Zr", 0.4846, 0.8686, 0.9415], ["Ba", 0.4782, 0.7334, 0.6966], ["Ba", 0.1258, 0.2512, 0.7508], ["O", 0.0114, 0.5096, 0.9631], ["O", 0.6952, 0.3663, 0.9621], ["Ba", 0.622, 0.6456, 0.6351], ["O", 0.8309, 0.6488, 0.6037], ["O", 0.0377, 0.7984, 0.7964], ["O", 0.6617, 0.9734, 0.9178], ["O", 0.3222, 0.4697, 0.7195], ["O", 0.8477, 0.67, 0.9617], ["O", 0.6255, 0.9032, 0.7301], ["Ba", 0.5497, 0.0735, 0.7445], ["O", 0.6383, 0.582, 0.745], ["O", 0.0649, 0.3778, 0.7822], ["O", 0.4815, 0.755, 0.8418], ["O", 0.7105, 0.4588, 0.6553], ["Zr", 0.6793, 0.9953, 0.6225], ["Zr", 0.3015, 0.3708, 0.6256], ["O", 0.9334, 0.9587, 0.7587], ["Ba", 0.0755, 0.9744, 0.6263], ["O", 0.1563, 0.8321, 0.6014], ["O", 0.7034, 0.359, 0.7337], ["O", 0.1994, 0.0458, 0.9161], ["Zr", 0.9734, 0.3034, 0.623], ["Ba", 0.7879, 0.304, 0.6889], ["Zr", 0.8605, 0.5132, 0.94], ["O", 0.1819, 0.8794, 0.9644], ["O", 0.9728, 0.7953, 0.8569], ["Ba", 0.8662, 0.9823, 0.7092], ["Ba", 0.5667, 0.9796, 0.872], ["O", 0.8829, 0.178, 0.963], ["Zr", 0.2562, 0.9312, 0.699], ["O", 0.0396, 0.2276, 0.8474], ["O", 0.1045, 0.9675, 0.7143], ["Zr", 0.0839, 0.9055, 0.755], ["Zr", 0.8439, 0.0232, 0.9363], ["O", 0.6942, 0.8459, 0.5999], ["O", 0.3893, 0.3328, 0.6569], ["O", 0.5112, 0.9822, 0.6036], ["Ba", 0.3251, 0.9001, 0.8036], ["O", 0.1512, 0.4573, 0.8886], ["O", 0.4215, 0.4142, 0.9636], ["Zr", 0.8399, 0.713, 0.8873], ["O", 0.9732, 0.4647, 0.5984], ["O", 0.2204, 0.09, 0.7747], ["Ba", 0.48, 0.3695, 0.7072], ["O", 0.3806, 0.8459, 0.9089], ["O", 0.2952, 0.1788, 0.6032], ["Ba", 0.2853, 0.2195, 0.8729], ["O", 0.4937, 0.0178, 0.9644], ["O", 0.7391, 0.7211, 0.819], ["O", 0.5663, 0.1182, 0.7956], ["O", 0.2691, 0.8951, 0.743], ["O", 0.6505, 0.6981, 0.8827], ["O", 0.8823, 0.4015, 0.9075], ["Ba", 0.2258, 0.7184, 0.6373], ["O", 0.9731, 0.1732, 0.9096], ["O", 0.0917, 0.2457, 0.6437], ["O", 0.1498, 0.358, 0.5971]]}, "structure_after_r2scan": {"lattice_angstrom": [[9.567, 5.524, 0.0], [-9.567, 5.524, 0.0], [0.0, 0.0, 49.831]], "sites_fractional": [["Ga", 0.9936, 0.4918, 0.5622], ["Ga", 0.1664, 0.8331, 0.5662], ["Ga", 0.9964, 0.9985, 0.5553], ["Ga", 0.1612, 0.3342, 0.562], ["Ga", 0.3314, 0.6625, 0.5565], ["Ga", 0.3291, 0.1678, 0.5674], ["Ga", 0.4971, 0.4948, 0.5641], ["Ga", 0.6676, 0.8284, 0.5639], ["Ga", 0.498, 0.9975, 0.5665], ["Ga", 0.664, 0.33, 0.5645], ["Ga", 0.8305, 0.6614, 0.5662], ["Ga", 0.834, 0.1625, 0.5619], ["N", 0.1634, 0.664, 0.5508], ["N", 0.3334, 0.0013, 0.5525], ["N", 0.1649, 0.1669, 0.5501], ["N", 0.3323, 0.4969, 0.549], ["N", 0.4998, 0.832, 0.551], ["N", 0.4958, 0.3279, 0.5511], ["N", 0.6657, 0.662, 0.5512], ["N", 0.8282, 0.994, 0.5483], ["N", 0.6644, 0.1619, 0.5513], ["N", 0.8297, 0.4986, 0.5502], ["N", 0.9968, 0.8294, 0.5511], ["N", 0.9953, 0.3289, 0.5482], ["Ga", 0.1645, 0.6665, 0.5109], ["Ga", 0.3342, 0.0013, 0.5129], ["Ga", 0.1693, 0.1686, 0.5107], ["Ga", 0.334, 0.4985, 0.5101], ["Ga", 0.5019, 0.8357, 0.5111], ["Ga", 0.4995, 0.3321, 0.5121], ["Ga", 0.667, 0.6656, 0.512], ["Ga", 0.8312, 0.9995, 0.5097], ["Ga", 0.6657, 0.1665, 0.512], ["Ga", 0.8317, 0.4996, 0.5116], ["Ga", 0.999, 0.8298, 0.5111], ["Ga", 0.9992, 0.3329, 0.5102], ["N", 0.0, 0.5, 0.4981], ["N", 0.1667, 0.8333, 0.4981], ["N", 0.0, 0.0, 0.4981], ["N", 0.1667, 0.3333, 0.4981], ["N", 0.3333, 0.6667, 0.4981], ["N", 0.3333, 0.1667, 0.4981], ["N", 0.5, 0.5, 0.4981], ["N", 0.6667, 0.8333, 0.4981], ["N", 0.5, 0.0, 0.4981], ["N", 0.6667, 0.3333, 0.4981], ["N", 0.8333, 0.6667, 0.4981], ["N", 0.8333, 0.1667, 0.4981], ["Ga", 0.0, 0.5, 0.4588], ["Ga", 0.1667, 0.8333, 0.4588], ["Ga", 0.0, 0.0, 0.4588], ["Ga", 0.1667, 0.3333, 0.4588], ["Ga", 0.3333, 0.6667, 0.4588], ["Ga", 0.3333, 0.1667, 0.4588], ["Ga", 0.5, 0.5, 0.4588], ["Ga", 0.6667, 0.8333, 0.4588], ["Ga", 0.5, 0.0, 0.4588], ["Ga", 0.6667, 0.3333, 0.4588], ["Ga", 0.8333, 0.6667, 0.4588], ["Ga", 0.8333, 0.1667, 0.4588], ["N", 0.1667, 0.6667, 0.446], ["N", 0.3333, 1.0, 0.446], ["N", 0.1667, 0.1667, 0.446], ["N", 0.3333, 0.5, 0.446], ["N", 0.5, 0.8333, 0.446], ["N", 0.5, 0.3333, 0.446], ["N", 0.6667, 0.6667, 0.446], ["N", 0.8333, 1.0, 0.446], ["N", 0.6667, 0.1667, 0.446], ["N", 0.8333, 0.5, 0.446], ["N", 0.0, 0.8333, 0.446], ["N", 1.0, 0.3333, 0.446], ["Ga", 0.1667, 0.6667, 0.4067], ["Ga", 0.3333, 1.0, 0.4067], ["Ga", 0.1667, 0.1667, 0.4067], ["Ga", 0.3333, 0.5, 0.4067], ["Ga", 0.5, 0.8333, 0.4067], ["Ga", 0.5, 0.3333, 0.4067], ["Ga", 0.6667, 0.6667, 0.4067], ["Ga", 0.8333, 1.0, 0.4067], ["Ga", 0.6667, 0.1667, 0.4067], ["Ga", 0.8333, 0.5, 0.4067], ["Ga", 0.0, 0.8333, 0.4067], ["Ga", 1.0, 0.3333, 0.4067], ["N", 0.0, 0.5, 0.3938], ["N", 0.1667, 0.8333, 0.3938], ["N", 0.0, 0.0, 0.3938], ["N", 0.1667, 0.3333, 0.3938], ["N", 0.3333, 0.6667, 0.3938], ["N", 0.3333, 0.1667, 0.3938], ["N", 0.5, 0.5, 0.3938], ["N", 0.6667, 0.8333, 0.3938], ["N", 0.5, 0.0, 0.3938], ["N", 0.6667, 0.3333, 0.3938], ["N", 0.8333, 0.6667, 0.3938], ["N", 0.8333, 0.1667, 0.3938], ["Ga", 0.0, 0.5, 0.3546], ["Ga", 0.1667, 0.8333, 0.3546], ["Ga", 0.0, 0.0, 0.3546], ["Ga", 0.1667, 0.3333, 0.3546], ["Ga", 0.3333, 0.6667, 0.3546], ["Ga", 0.3333, 0.1667, 0.3546], ["Ga", 0.5, 0.5, 0.3546], ["Ga", 0.6667, 0.8333, 0.3546], ["Ga", 0.5, 0.0, 0.3546], ["Ga", 0.6667, 0.3333, 0.3546], ["Ga", 0.8333, 0.6667, 0.3546], ["Ga", 0.8333, 0.1667, 0.3546], ["N", 0.1667, 0.6667, 0.3417], ["N", 0.3333, 1.0, 0.3417], ["N", 0.1667, 0.1667, 0.3417], ["N", 0.3333, 0.5, 0.3417], ["N", 0.5, 0.8333, 0.3417], ["N", 0.5, 0.3333, 0.3417], ["N", 0.6667, 0.6667, 0.3417], ["N", 0.8333, 1.0, 0.3417], ["N", 0.6667, 0.1667, 0.3417], ["N", 0.8333, 0.5, 0.3417], ["N", 0.0, 0.8333, 0.3417], ["N", 1.0, 0.3333, 0.3417], ["H", 0.3333, 1.0, 0.3213], ["H", 0.1667, 0.1667, 0.3213], ["H", 0.3333, 0.5, 0.3213], ["H", 0.5, 0.8333, 0.3213], ["H", 0.6667, 0.6667, 0.3213], ["H", 0.6667, 0.1667, 0.3213], ["H", 0.8333, 0.5, 0.3213], ["H", 0.0, 0.8333, 0.3213], ["H", 1.0, 0.3333, 0.3213], ["Ga", 0.005, 0.5074, 0.9995], ["Ga", 0.1679, 0.8374, 0.9991], ["Ga", 0.9954, 0.9962, 0.9987], ["Ga", 0.169, 0.3361, 0.0075], ["Ga", 0.3393, 0.6732, 0.9977], ["Ga", 0.3363, 0.1684, 0.007], ["Ga", 0.4879, 0.4862, 0.9972], ["Ga", 0.6677, 0.8374, 0.9987], ["Ga", 0.5049, 0.0068, 0.0008], ["Ga", 0.6774, 0.3399, 0.9982], ["Ga", 0.8352, 0.6685, 0.9982], ["Ga", 0.8389, 0.1681, 0.9979], ["N", 0.1734, 0.6727, 0.012], ["N", 0.3357, 0.0021, 0.0141], ["N", 0.1659, 0.1656, 0.0128], ["N", 0.3348, 0.5047, 0.0132], ["N", 0.5021, 0.8376, 0.0128], ["N", 0.506, 0.3333, 0.0131], ["N", 0.6602, 0.6616, 0.0101], ["N", 0.8347, 0.0011, 0.013], ["N", 0.6748, 0.1727, 0.0121], ["N", 0.8384, 0.505, 0.0131], ["N", 0.9998, 0.8347, 0.0129], ["N", 0.0022, 0.3374, 0.0131], ["Ga", 0.168, 0.6676, 0.0512], ["Ga", 0.3335, 0.9978, 0.0529], ["Ga", 0.1644, 0.1642, 0.0533], ["Ga", 0.3363, 0.5038, 0.0525], ["Ga", 0.5006, 0.8336, 0.0516], ["Ga", 0.5037, 0.3359, 0.0524], ["Ga", 0.6664, 0.6664, 0.0503], ["Ga", 0.8328, 0.9999, 0.0516], ["Ga", 0.6683, 0.1681, 0.0513], ["Ga", 0.8341, 0.5013, 0.0516], ["Ga", 0.9993, 0.8327, 0.0515], ["Ga", 0.9974, 0.3338, 0.0525], ["N", 0.0, 0.5, 0.065], ["N", 0.1667, 0.8333, 0.065], ["N", 0.0, 0.0, 0.065], ["N", 0.1667, 0.3333, 0.065], ["N", 0.3333, 0.6667, 0.065], ["N", 0.3333, 0.1667, 0.065], ["N", 0.5, 0.5, 0.065], ["N", 0.6667, 0.8333, 0.065], ["N", 0.5, 0.0, 0.065], ["N", 0.6667, 0.3333, 0.065], ["N", 0.8333, 0.6667, 0.065], ["N", 0.8333, 0.1667, 0.065], ["Ga", 0.0, 0.5, 0.1042], ["Ga", 0.1667, 0.8333, 0.1042], ["Ga", 0.0, 0.0, 0.1042], ["Ga", 0.1667, 0.3333, 0.1042], ["Ga", 0.3333, 0.6667, 0.1042], ["Ga", 0.3333, 0.1667, 0.1042], ["Ga", 0.5, 0.5, 0.1042], ["Ga", 0.6667, 0.8333, 0.1042], ["Ga", 0.5, 0.0, 0.1042], ["Ga", 0.6667, 0.3333, 0.1042], ["Ga", 0.8333, 0.6667, 0.1042], ["Ga", 0.8333, 0.1667, 0.1042], ["N", 0.1667, 0.6667, 0.1171], ["N", 0.3333, 1.0, 0.1171], ["N", 0.1667, 0.1667, 0.1171], ["N", 0.3333, 0.5, 0.1171], ["N", 0.5, 0.8333, 0.1171], ["N", 0.5, 0.3333, 0.1171], ["N", 0.6667, 0.6667, 0.1171], ["N", 0.8333, 1.0, 0.1171], ["N", 0.6667, 0.1667, 0.1171], ["N", 0.8333, 0.5, 0.1171], ["N", 0.0, 0.8333, 0.1171], ["N", 1.0, 0.3333, 0.1171], ["Ga", 0.1667, 0.6667, 0.1564], ["Ga", 0.3333, 1.0, 0.1564], ["Ga", 0.1667, 0.1667, 0.1564], ["Ga", 0.3333, 0.5, 0.1564], ["Ga", 0.5, 0.8333, 0.1564], ["Ga", 0.5, 0.3333, 0.1564], ["Ga", 0.6667, 0.6667, 0.1564], ["Ga", 0.8333, 1.0, 0.1564], ["Ga", 0.6667, 0.1667, 0.1564], ["Ga", 0.8333, 0.5, 0.1564], ["Ga", 0.0, 0.8333, 0.1564], ["Ga", 1.0, 0.3333, 0.1564], ["N", 0.0, 0.5, 0.1692], ["N", 0.1667, 0.8333, 0.1692], ["N", 0.0, 0.0, 0.1692], ["N", 0.1667, 0.3333, 0.1692], ["N", 0.3333, 0.6667, 0.1692], ["N", 0.3333, 0.1667, 0.1692], ["N", 0.5, 0.5, 0.1692], ["N", 0.6667, 0.8333, 0.1692], ["N", 0.5, 0.0, 0.1692], ["N", 0.6667, 0.3333, 0.1692], ["N", 0.8333, 0.6667, 0.1692], ["N", 0.8333, 0.1667, 0.1692], ["Ga", 0.0, 0.5, 0.2085], ["Ga", 0.1667, 0.8333, 0.2085], ["Ga", 0.0, 0.0, 0.2085], ["Ga", 0.1667, 0.3333, 0.2085], ["Ga", 0.3333, 0.6667, 0.2085], ["Ga", 0.3333, 0.1667, 0.2085], ["Ga", 0.5, 0.5, 0.2085], ["Ga", 0.6667, 0.8333, 0.2085], ["Ga", 0.5, 0.0, 0.2085], ["Ga", 0.6667, 0.3333, 0.2085], ["Ga", 0.8333, 0.6667, 0.2085], ["Ga", 0.8333, 0.1667, 0.2085], ["N", 0.1667, 0.6667, 0.2213], ["N", 0.3333, 1.0, 0.2213], ["N", 0.1667, 0.1667, 0.2213], ["N", 0.3333, 0.5, 0.2213], ["N", 0.5, 0.8333, 0.2213], ["N", 0.5, 0.3333, 0.2213], ["N", 0.6667, 0.6667, 0.2213], ["N", 0.8333, 1.0, 0.2213], ["N", 0.6667, 0.1667, 0.2213], ["N", 0.8333, 0.5, 0.2213], ["N", 0.0, 0.8333, 0.2213], ["N", 1.0, 0.3333, 0.2213], ["H", 0.3333, 1.0, 0.2418], ["H", 0.1667, 0.1667, 0.2418], ["H", 0.3333, 0.5, 0.2418], ["H", 0.5, 0.8333, 0.2418], ["H", 0.6667, 0.6667, 0.2418], ["H", 0.6667, 0.1667, 0.2418], ["H", 0.8333, 0.5, 0.2418], ["H", 0.0, 0.8333, 0.2418], ["H", 1.0, 0.3333, 0.2418], ["O", 0.7199, 0.5171, 0.9111], ["O", 0.3609, 0.7091, 0.7831], ["O", 0.6466, 0.8801, 0.6547], ["O", 0.9929, 0.7064, 0.914], ["O", 0.6648, 0.3307, 0.6011], ["O", 0.9541, 0.2363, 0.7104], ["O", 0.3677, 0.6792, 0.9611], ["O", 0.2666, 0.7519, 0.6934], ["Zr", 0.7234, 0.3762, 0.8816], ["Zr", 0.9068, 0.6601, 0.8224], ["O", 0.9766, 0.4589, 0.648], ["Ba", 0.0365, 0.0217, 0.8172], ["Zr", 0.5785, 0.6541, 0.8451], ["O", 0.5333, 0.228, 0.8888], ["O", 0.4691, 0.4874, 0.5996], ["Ba", 0.1579, 0.4226, 0.6844], ["Zr", 0.0599, 0.893, 0.9363], ["O", 0.028, 0.5821, 0.8334], ["Ba", 0.4456, 0.1921, 0.9372], ["O", 0.4339, 0.4596, 0.8369], ["O", 0.9925, 0.9999, 0.9622], ["Ba", 0.6232, 0.7766, 0.7733], ["O", 0.2854, 0.0968, 0.8344], ["O", 0.8722, 0.8665, 0.9165], ["Zr", 0.8198, 0.4792, 0.6231], ["Ba", 0.4758, 0.1729, 0.6409], ["O", 0.7897, 0.257, 0.8612], ["Ba", 0.8377, 0.3043, 0.8073], ["O", 0.4525, 0.1083, 0.6978], ["Ba", 0.1419, 0.4046, 0.9396], ["Zr", 0.9793, 0.2943, 0.8786], ["O", 0.7841, 0.5053, 0.794], ["Ba", 0.1844, 0.6255, 0.7479], ["O", 0.7724, 0.1854, 0.6415], ["O", 0.3381, 0.5528, 0.6423], ["Ba", 0.1627, 0.6992, 0.8798], ["O", 0.7625, 0.5384, 0.8574], ["Zr", 0.7836, 0.5453, 0.7538], ["Ba", 0.6004, 0.6308, 0.9358], ["O", 0.6695, 0.8634, 0.9623], ["Ba", 0.4539, 0.2765, 0.8024], ["O", 0.8579, 0.1349, 0.5974], ["O", 0.2263, 0.9416, 0.6594], ["Ba", 0.23, 0.5161, 0.8197], ["O", 0.9736, 0.6887, 0.7431], ["Zr", 0.4847, 0.8709, 0.9413], ["Ba", 0.4831, 0.7349, 0.6983], ["Ba", 0.1216, 0.253, 0.7509], ["O", 0.0117, 0.5113, 0.963], ["O", 0.6947, 0.3678, 0.962], ["Ba", 0.6233, 0.6452, 0.636], ["O", 0.8301, 0.6468, 0.6034], ["O", 0.0415, 0.8071, 0.7962], ["O", 0.6612, 0.9721, 0.9175], ["O", 0.3214, 0.47, 0.7206], ["O", 0.8489, 0.6726, 0.9616], ["O", 0.6307, 0.9103, 0.7303], ["Ba", 0.555, 0.0798, 0.7456], ["O", 0.6447, 0.5943, 0.7434], ["O", 0.0638, 0.3836, 0.7821], ["O", 0.4798, 0.7612, 0.8429], ["O", 0.7129, 0.4604, 0.6552], ["Zr", 0.6791, 0.9951, 0.6226], ["Zr", 0.3034, 0.3727, 0.6259], ["O", 0.9357, 0.9608, 0.7586], ["Ba", 0.0808, 0.9771, 0.6281], ["O", 0.1554, 0.8303, 0.6016], ["O", 0.7052, 0.3664, 0.7342], ["O", 0.1995, 0.0481, 0.9162], ["Zr", 0.9746, 0.3037, 0.6234], ["Ba", 0.7854, 0.3014, 0.6895], ["Zr", 0.8608, 0.5147, 0.9397], ["O", 0.1828, 0.8801, 0.9642], ["O", 0.9759, 0.8027, 0.857], ["Ba", 0.869, 0.9809, 0.7095], ["Ba", 0.5674, 0.9909, 0.8716], ["O", 0.8838, 0.1795, 0.9629], ["Zr", 0.2639, 0.9356, 0.6998], ["O", 0.0494, 0.2364, 0.8483], ["O", 0.1109, 0.9726, 0.7142], ["Zr", 0.0898, 0.9121, 0.755], ["Zr", 0.8442, 0.0244, 0.9358], ["O", 0.6916, 0.8444, 0.5999], ["O", 0.3927, 0.336, 0.6568], ["O", 0.5111, 0.9823, 0.6035], ["Ba", 0.3266, 0.902, 0.8047], ["O", 0.1538, 0.4635, 0.8897], ["O", 0.4183, 0.4136, 0.9639], ["Zr", 0.8423, 0.7157, 0.8869], ["O", 0.9669, 0.4574, 0.5978], ["O", 0.2222, 0.0982, 0.7743], ["Ba", 0.4818, 0.3732, 0.708], ["O", 0.3808, 0.857, 0.9093], ["O", 0.2963, 0.1797, 0.6031], ["Ba", 0.283, 0.2226, 0.8723], ["O", 0.4964, 0.0208, 0.9644], ["O", 0.7417, 0.7324, 0.8199], ["O", 0.5674, 0.124, 0.7964], ["O", 0.2748, 0.9016, 0.7434], ["O", 0.652, 0.6998, 0.883], ["O", 0.8829, 0.4034, 0.9077], ["Ba", 0.2305, 0.722, 0.6384], ["O", 0.9725, 0.1756, 0.9095], ["O", 0.0934, 0.2448, 0.6435], ["O", 0.152, 0.3615, 0.5972]]}, "definitions": "The barrier for holes is the channel's valence edge less the insulator's, and that for electrons is the insulator's conduction edge less the channel's. By our own rule, the glass's valence edge passes over one filled level for every 20 anions, which in oxides usually puts it 0.2 to 0.7 eV under the highest, and with nitrogen can put it further. Its conduction edge passes over up to as many empty levels that are spread over fewer than ten atoms.", "run_times": ["r²SCAN and HSE06 on the channel's crystal (4 atoms): 11 s on 16 vCPUs (Intel Xeon).", "melt, quench and vibrations of the glass with PET-MAD, 6 runs (96 atoms): 1,481 to 2,166 s each on 4 vCPUs (AMD EPYC).", "r²SCAN relaxation of the glass in the DFT code, 6 runs (96 atoms): 141 to 1,249 s each on 16 vCPUs (AMD EPYC, Intel Xeon).", "levels of the glass in the DFT code, once with HSE06 and twice with dielectric-dependent PBE0, 6 runs (96 atoms): 298 to 543 s each on 16 vCPUs (AMD EPYC, Intel Xeon).", "melt and quench of the insulator on the channel with PET-MAD, 10 runs (273 atoms): 632 to 1,555 s each on 16 vCPUs (AMD EPYC, Intel Xeon).", "r²SCAN relaxation of the stack in the DFT code, 10 runs (363 atoms): 518 to 1,378 s each on 16 vCPUs (AMD EPYC, Intel Xeon)."]}